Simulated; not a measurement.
{"formula": "SmZn3P3", "space_group": "P6_3/mmc", "property": "orbital make-up of the electronic states", "method": {"name": "r²SCAN, with Löwdin's projections of the states", "program": "our DFT code", "known_error": "In our tests on 61 crystals, our DFT code and VASP agreed within 0.05 eV on a centre and 1 point on a share nine times in ten, but another choice of orbitals often changes a share by 10 to 60% of itself, and typically moves a centre by 0.1 eV, or by 0.3 for an early metal's d and 0.7 for a metal's p."}, "notes": ["Our DFT code projects the states on free atoms' orbitals, made orthogonal by Löwdin's method, and our own script averages over energy, so counts and shares are approximate.", "A shell's centre is the mean energy of the middle 80% of its filled states, over all its element's atoms, and its marks are the means around their 10% and 90% points. Its count includes its share of the bonds, so a formally empty shell has one too.", "In our tests against measurement (in arXiv:1505.05245 and arXiv:2007.11150), r²SCAN put the d states of Zn and Cd 1.6 to 3.2 eV too high.", "Energies are from the valence-band top, and states are counted down to −17 eV. A shell may have gaps between its marks, so its centre is a mean and needn't be a level. Weight in a distant band can pull a mark far out, and the centre too.", "The shares of the highest filled and the lowest empty state are means over any states that are degenerate with them. Those within 0.3 eV can differ, since a flatter band nearby can outweigh that state.", "The rest of the states lies in shells that aren't named, such as most elements' outer s, or in no orbital, as between the atoms. Most metals' empty p shells aren't projected on, so their neighbours' counts and shares take in part of that weight.", "The d shell of Sm is wide enough to take in part of the neighbours' states, so its weight in the filled states can be too high.", "The remaining notes are on the crystal's structure and ground state.", "Sm is calculated as trivalent, with its 4f electrons held in the core, so their moment and levels are left out. Its PAW file is pslibrary's, regenerated with an added f projector that was set by agreement with VASP.", "Sm's empty 4f level may really lie below the conduction band, and narrow the gap."], "caution": "The crystal's structure or ground state is in some doubt; see the notes after the results.", "structure": {"cell": {"a": 4.001, "c": 19.919}, "sites": [["Sm", "2a", 0, 0, 0], ["Zn", "2c", "1/3", "2/3", 0.25], ["Zn", "4f", "1/3", "2/3", 0.6296], ["P", "2d", "1/3", "2/3", 0.75], ["P", "4f", "1/3", "2/3", 0.087]], "relaxed_in": "r²SCAN", "starting_structure": "a calculated one from the Materials Project"}, "values": {"filled_shells": {"Sm 5d": {"electrons_per_atom": 2.1, "centre_eV": null, "lower_mark_eV": null, "upper_mark_eV": -1.8}, "Zn 3d": {"electrons_per_atom": 10.0, "centre_eV": -7.48, "lower_mark_eV": -7.8, "upper_mark_eV": -6.8}, "P 3p": {"electrons_per_atom": 4.5, "centre_eV": -3.1, "lower_mark_eV": -6.2, "upper_mark_eV": -1.3}}, "shares_within_0.3_eV_of_the_valence_band_top_percent": {"P 3p": 85, "Zn 3d": 7, "Sm 5d": 2, "the rest": 6}, "shares_within_0.3_eV_of_the_conduction_band_bottom_percent": {"Sm 5d": 63, "P 3p": 20, "Zn 3d": 2, "the rest": 15}, "shares_of_the_highest_filled_state_percent": {"P 3p": 88, "Zn 3d": 7, "the rest": 5}, "shares_of_the_lowest_empty_state_percent": {"Sm 5d": 66, "P 3p": 17, "Zn 3d": 2, "the rest": 15}}, "ground_state": {"method": "r²SCAN", "program": "our DFT code", "energy_above_hull_meV_per_atom": 0, "magnetic_order_without_4f_moments": "none"}, "notes_on_the_results": {"notes": ["Part of Sm 5d lies far down, among the s bands, which pull its lower mark down to −10.2 eV, and can pull its centre too, which comes out at −3.97 eV, so neither is given as a value.", "The remaining notes are on the crystal's structure and ground state.", "In r²SCAN, a gap as narrow as this crystal's is often half the real one, or less."]}, "run_times": {"this_property": ["Our DFT code, r²SCAN single point with density of states (14 atoms, 243 k-points, 768-point k-mesh for the density of states): 9 s on 16 vCPUs (AMD EPYC)."]}}